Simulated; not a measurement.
{"formula": "LiVCl4", "space_group": "P-1", "property": "phonon spectrum", "method": {"name": "harmonic phonons by finite displacements in r²SCAN+U+rVV10", "program": "The DFT code for the forces and phonopy 4.13 for the interpolation, with our own scripts for the force constants and sums", "known_error": "In our tests of r²SCAN on magnetic insulators, mostly with a U, the highest optical frequency at Γ, without any longitudinal shift, was typically 1% from the measured one and at worst 35% (17 crystals), and the entropy, which lacks the spins' part, up to 22% too low (4)."}, "notes": ["The force constants are from frozen waves at 8 distinct wavevectors, on a superlattice that is at least 7 Å across.", "The LO–TO splitting is from Born charges and ε∞ found by perturbation theory with PBEsol+U, on the crystal as relaxed in PBEsol+U, with a U of 2.4 eV on V, so the longitudinal modes and the highest frequency are less sure than the rest.", "The optical frequencies at Γ are without the shift of the longitudinal modes.", "The sums over the modes are given whether or not the crystal survives to each temperature, and leave out anharmonicity, thermal expansion and the spins' part.", "An instability between the calculated wavevectors could be missed, as could a weak one to a uniform strain.", "The Debye temperature is that of a Debye spectrum with the same mean frequency, and can lie far from the usual one, which rests on the sound waves.", "The dispersion's lines are in the reciprocal axes of the conventional cell, and run from Γ up to the wave that doubles the primitive cell. A point with * is interpolated, which is least sure for the lowest branches, and can make a real mode imaginary. At ζ = 0 the longitudinal modes have their shift for that direction. On a superlattice under 10 Å across, a low mode with * can be off by half or more, as one was in our test of HfVGe.", "Wavevectors q are in the reciprocal axes of the conventional cell.", "The remaining notes are on the crystal's structure and ground state.", "The crystal's structure is within 0.1 Å of space group C2/m.", "In our tests on five chlorides and bromides, the gap in r²SCAN with a U was up to 1.5 eV too narrow.", "r²SCAN+U+rVV10 can choose the wrong magnetic order, or give one to a crystal that really has none.", "With a U, an order of the d orbitals can distort a crystal far more than it really does."], "caution": "Some of these results are doubtful; see the notes after them.", "structure": {"cell": {"a": 3.543, "b": 6.184, "c": 6.704, "alpha": 62.83, "beta": 75.11, "gamma": 89.81}, "sites": [["Li", "1a", 0, 0, 0], ["V", "1e", 0.5, 0.5, 0], ["Cl", "2i", 0.1246, 0.7707, 0.7583], ["Cl", "2i", 0.3928, 0.7019, 0.2263]], "relaxed_in": "r²SCAN+U+rVV10 (U = 1 eV on V)", "starting_structure": "a calculated one from the Alexandria database"}, "values": {"has_imaginary_modes": false, "highest_frequency_cm-1": 411, "optical_frequencies_at_gamma_cm-1": [115, 121, 139, 147, 183, 194, 211, 233, 245, 266, 268, 286, 296, 347, 384], "highest_longitudinal_frequency_at_gamma_cm-1": 411, "frequencies_at_zone_boundary_cm-1": {"q = (0, 0, 1/2)": [29, 30, 61, 117, 124, 135, 150, 177, 193, 204, 233, 241, 267, 270, 286, 292, 360, 411], "q = (0, 1/2, 1/2)": [52, 58, 59, 88, 108, 164, 174, 183, 185, 200, 215, 266, 278, 281, 303, 329, 346, 386], "q = (0, 1/2, 0)": [53, 61, 67, 90, 112, 161, 175, 177, 180, 204, 214, 268, 269, 281, 298, 334, 370, 375], "q = (1/2, 0, 1/2)": [101, 106, 128, 152, 158, 165, 167, 189, 204, 217, 222, 245, 247, 280, 289, 318, 338, 344], "q = (1/2, 0, 0)": [101, 106, 127, 156, 156, 161, 166, 189, 206, 216, 225, 245, 246, 280, 290, 317, 335, 345], "q = (1/2, 1/2, 0)": [116, 121, 125, 133, 139, 146, 169, 195, 211, 221, 226, 234, 246, 272, 284, 293, 338, 395], "q = (1/2, 1/2, 1/2)": [116, 121, 124, 134, 142, 147, 169, 194, 213, 220, 226, 233, 247, 272, 284, 291, 339, 397]}, "dispersion_cm-1": {"(ζ, 0, 0)": {"ζ = 0": [0, 0, 0, 116, 121, 139, 147, 183, 194, 211, 233, 245, 268, 276, 296, 346, 363, 388], "ζ = 1/8*": [29, 37, 63, 115, 125, 142, 160, 187, 197, 207, 232, 237, 268, 286, 294, 337, 361, 381], "ζ = 1/4*": [59, 73, 115, 119, 132, 145, 183, 194, 201, 202, 225, 233, 267, 287, 304, 313, 354, 365], "ζ = 3/8*": [85, 101, 125, 142, 147, 153, 177, 197, 205, 210, 222, 236, 264, 281, 290, 316, 341, 351], "ζ = 1/2": [101, 106, 127, 156, 156, 161, 166, 189, 206, 216, 225, 245, 246, 280, 290, 317, 335, 345]}, "(0, ζ, 0)": {"ζ = 0": [0, 0, 0, 116, 121, 139, 147, 183, 195, 211, 234, 245, 266, 283, 296, 346, 373, 385], "ζ = 1/8*": [13, 21, 32, 105, 133, 135, 152, 182, 195, 208, 231, 250, 267, 283, 295, 345, 373, 383], "ζ = 1/4*": [27, 40, 58, 94, 125, 149, 158, 180, 193, 203, 225, 258, 268, 282, 294, 343, 372, 379], "ζ = 3/8*": [43, 55, 71, 88, 116, 159, 166, 177, 188, 201, 218, 266, 268, 281, 295, 338, 371, 375], "ζ = 1/2": [53, 61, 67, 90, 112, 161, 175, 177, 180, 204, 214, 268, 269, 281, 298, 334, 370, 375]}, "(0, 0, ζ)": {"ζ = 0": [0, 0, 0, 115, 121, 139, 147, 183, 194, 211, 233, 245, 266, 268, 286, 296, 354, 403], "ζ = 1/8*": [11, 11, 23, 116, 121, 139, 148, 182, 194, 210, 233, 245, 266, 268, 286, 295, 355, 404], "ζ = 1/4*": [20, 21, 42, 116, 122, 137, 149, 180, 194, 208, 233, 243, 266, 269, 286, 294, 357, 407], "ζ = 3/8*": [27, 27, 56, 117, 123, 136, 150, 178, 193, 205, 233, 242, 267, 270, 286, 292, 359, 410], "ζ = 1/2": [29, 30, 61, 117, 124, 135, 150, 177, 193, 204, 233, 241, 267, 270, 286, 292, 360, 411]}}, "density_of_states": {"bin_width_cm-1": 25, "percent_of_modes": [0, 2, 5, 6, 8, 9, 9, 9, 12, 7, 5, 12, 4, 5, 3, 4, 0]}, "mean_frequency_cm-1": 209, "mean_frequency_by_element_cm-1": {"Li": 271, "V": 229, "Cl": 189}, "debye_temperature_of_the_mean_frequency_K": 401, "widest_gap_cm-1": 0, "zero_point_energy_meV_per_atom": 38.9, "vibrational_free_energy_meV_per_atom": {"50 K": 39, "100 K": 36, "200 K": 21, "298 K": -4, "600 K": -123, "1000 K": -340}, "vibrational_entropy_J_per_K_mol_atoms": {"50 K": 2.4, "100 K": 8.5, "200 K": 20.2, "298 K": 28.8, "600 K": 45.4, "1000 K": 57.9}, "isochoric_heat_capacity_J_per_K_mol_atoms": {"50 K": 5.0, "100 K": 12.9, "200 K": 20.3, "298 K": 22.7, "600 K": 24.3, "1000 K": 24.7}, "isochoric_specific_heat_at_298_K_J_per_g_K": 0.681, "mean_on_site_force_constant_N_per_m": {"Li": 32, "V": 195, "Cl": 88}, "rms_displacement_along_one_axis_at_298_K_Å": {"Li": 0.169, "V": 0.113, "Cl": 0.126}, "rms_displacement_along_one_axis_at_0_K_Å": {"Li": 0.101, "V": 0.047, "Cl": 0.057}, "rms_displacement_by_axis_at_298_K_Å": {"Li": {"a": 0.145, "b": 0.15, "c": 0.197}, "V": {"a": 0.096, "b": 0.107, "c": 0.127}, "Cl": {"a": 0.115, "b": 0.124, "c": 0.133}}}, "ground_state": {"method": "r²SCAN+U+rVV10", "program": "dft", "energy_above_hull_meV_per_atom": 10, "magnetic_order": "antiferromagnetic"}, "notes_on_the_results": {"notes": ["The zone's boundary is listed only where a wave doubles the cell. The softest mode there has 70% of its kinetic energy on Cl and 26% on V, and moves the atoms mostly along b.", "The spectrum has no gap wider than 6 cm⁻¹.", "The displacements are rough, since they rest on long waves that slide layers, chains or molecules past one another.", "The forces are those of its calculated antiferromagnetic order at 0 K.", "Its d or f orbitals are ordered, and how its modes split depends on which of their states the search found.", "The remaining notes are on the crystal's structure and ground state.", "The crystal's relaxation began in space group C2/m with 6 atoms in the primitive cell, and didn't keep that symmetry."]}, "run_times": {"this_property": ["r²SCAN+U+rVV10 single point, 97 runs (spin-polarised): from 21 s (12 atoms, 144 k-points) to 2.2 min (24 atoms, 72 k-points) on 16 vCPUs (Intel Xeon), summing to 1.8 h.", "PBEsol+U single point, 4 runs (12 atoms, spin-polarised): from 10 s (48 k-points) to 24 s (3×3×3 k-mesh, light settings) on 4 vCPUs (Intel Xeon), summing to 66 s.", "PBEsol+U search for the lowest filling of the orbitals, 2 runs (12 atoms, spin-polarised, light settings): 26 s (8 k-points) and 51 s (12 k-points) on 4 vCPUs (Intel Xeon).", "PBEsol+U relaxation, 3 runs (12 atoms, spin-polarised): from 10 s (48 k-points, 2 steps) to 24 s (48 k-points, 9 steps) on 16 vCPUs (Intel Xeon), summing to 53 s.", "PBEsol+U single point with band energies, 2 runs (12 atoms, 180 k-points, spin-polarised): 33 s (bands at 39 k-points) and 35 s (bands at 143 k-points) on 16 vCPUs (Intel Xeon).", "PBEsol+U DFPT permittivity and Born charges with their ground state (12 atoms, 100 k-points, further k-points of its own for the field's response, spin-polarised): 2.6 min on 16 vCPUs (Intel Xeon).", "phonopy, phonon spectrum and thermal properties from given force constants (6 atoms): 3 s on 4 vCPUs (Intel Xeon).", "phonopy, phonon density of states from given force constants (6 atoms): 2 s on 4 vCPUs (Intel Xeon).", "phonopy, phonon dispersion from given force constants (6 atoms): 2 s on 4 vCPUs (Intel Xeon).", "Together these used 30 vCPU-hours."]}}